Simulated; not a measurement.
{"material": "amorphous Si₅₇C₃₁N₁₂ at 2.736 g/cm³", "family": "covalent amorphous films", "design": {"base": "Si", "second": "C", "second_percent": 31, "third": "N", "third_percent": 12, "fourth": null, "fourth_percent": 0, "packing": 105}, "nominal_atomic_percent": {"C": 31.0, "N": 12.0, "Si": 57.0}, "method": "One cell of this glass, which learned potentials quenched from the melt and DFT then relaxed. One cell's values scatter about the glass's. Springs hindered gas molecules from forming while it was hot, and where there is Si they also hinder any O from bonding to C or H. The density is an input. So fast a quench leaves far more dangling bonds than a real film has, and the composition may really crystallise or unmix. VASP then calculated the cells in r²SCAN+rVV10 at one k-point, without spin. A cell counts as relaxed if no force is over 0.15 eV/Å. A learned potential proposes how the ions follow a strain or a field, and directions in which it slides are pinned. That can leave one cell's modulus a fifth too high. The moduli are Voigt's averages, an upper bound. Neighbours are counted within 0.4 Å of the sum of their covalent radii but not across four-membered rings, and their means are over the atoms other than hydrogen. The mean bond length averages each kind of bond's median, and leaves out bonds to hydrogen. The formation energy is from the elements' crystals and molecules, whose runs had their own cutoff and k-meshes, with no correction. The electrons' responses are plain r²SCAN's. The spectrum is of independent electrons on a finer mesh, with the empty bands raised by HSE06's shift. The index is at 633 nm, from ε∞ in a finite field, with that spectrum's dispersion. A defect's absorption can pull a cell's index below √ε∞.", "check_against_measurements": {"summary": "Against measurements on deposited films, at their measured densities, this method's mean error, and its root-mean-square error in a change, were: Young's modulus 15% high and 31% (9 cases, and 4 with no value); index 31% high and 76% (10 cases, and 7 with no value); dielectric constant κ 4% low and 23% (13 cases, and 1 with no value). Over amorphous materials of all sorts, they were 1% high and 2% for 50 bond lengths, and 1% high and 13% for 53 coordination numbers. The index did no better than predicting no change. No formation energy or thermal conductivity was compared.", "properties": {"Young's modulus": {"bar": "missed, with an error in a change of 31%, against a bar of 22% and 143% for predicting no change", "least_change_taken_as_resolved": "37%"}, "dielectric constant κ": {"bar": "missed, with an error in a change of 23%, against a bar of 15% and 40% for predicting no change", "least_change_taken_as_resolved": "27%"}, "mean bond length": {"bar": "missed, with an error in a change of 2.7% among films, against a bar of 2% and 22% for predicting no change", "least_change_taken_as_resolved": "4%"}, "mean coordination number": {"bar": "missed, with an error in a change of 13% (15% among films), against a bar of 10% and 69% for predicting no change", "least_change_taken_as_resolved": "17%"}}, "failed": {"refractive index": "an error in a change of 76%, against a bar of 3.5% and 18% for predicting no change"}}, "atoms_in_the_cell": {"C": 31, "N": 12, "Si": 57}, "density_g_per_cm3": 2.736, "youngs_modulus_gpa": 239.347, "mean_coordination": 3.82, "mean_bond_length_angstrom": 1.968, "formation_energy_ev_per_atom": -0.019, "pressure_gpa": -4.223, "bulk_modulus_gpa": 134.579, "shear_modulus_gpa": 99.431, "failures": [], "structure_from_the_learned_potential": {"cubic_cell_side_angstrom": 10.913, "positions_angstrom": {"C": [[5.385, 10.106, 2.58], [10.255, 1.4, 4.54], [10.001, 6.543, 4.725], [1.725, 2.851, 8.813], [1.723, 6.061, 8.434], [4.327, 2.777, 4.256], [0.091, 4.225, 10.491], [2.003, 4.074, 2.233], [5.63, 10.299, 10.534], [6.652, 2.871, 6.386], [7.179, 1.869, 3.003], [3.316, 0.014, 3.976], [9.783, 5.03, 9.872], [0.757, 5.377, 7.357], [0.069, 0.472, 3.474], [0.036, 8.505, 2.337], [8.286, 9.913, 2.954], [9.691, 2.571, 1.902], [6.057, 0.17, 5.285], [5.172, 7.27, 1.373], [3.997, 1.345, 6.966], [10.083, 9.453, 5.468], [7.012, 0.837, 8.166], [3.606, 8.07, 9.722], [8.069, 9.334, 1.716], [3.446, 4.878, 10.634], [9.927, 5.551, 2.033], [4.449, 1.886, 1.426], [2.455, 10.856, 9.326], [2.74, 10.125, 1.024], [4.737, 2.255, 9.414]], "N": [[5.235, 4.358, 1.995], [10.64, 10.488, 0.553], [8.804, 4.659, 7.392], [8.822, 3.927, 4.533], [7.239, 5.898, 3.322], [9.479, 7.711, 10.676], [9.801, 1.56, 9.323], [7.384, 5.714, 0.518], [8.695, 9.844, 9.042], [9.748, 7.401, 7.72], [0.998, 1.674, 0.452], [7.255, 1.8, 10.882]], "Si": [[1.008, 9.502, 6.055], [8.015, 2.111, 1.406], [1.724, 7.761, 9.581], [1.633, 0.276, 4.58], [3.758, 9.812, 10.314], [10.109, 9.724, 3.594], [0.019, 6.803, 3.036], [3.158, 6.604, 7.191], [8.884, 5.427, 3.641], [8.081, 1.935, 9.299], [0.915, 2.362, 5.273], [2.306, 7.718, 5.339], [8.914, 8.136, 9.077], [1.847, 4.622, 9.706], [3.61, 7.44, 2.531], [7.33, 1.058, 6.315], [9.551, 0.303, 6.041], [6.459, 5.768, 4.945], [0.305, 2.452, 9.937], [4.356, 6.638, 10.69], [6.491, 5.574, 9.861], [3.66, 3.816, 1.251], [1.171, 9.803, 8.405], [10.753, 1.014, 1.636], [6.984, 7.69, 6.106], [6.746, 0.005, 3.542], [9.098, 6.07, 0.369], [0.083, 4.069, 1.482], [7.883, 4.217, 6.01], [4.632, 4.109, 9.35], [5.497, 1.344, 10.833], [6.148, 9.177, 1.213], [3.847, 0.225, 2.19], [9.76, 8.982, 0.929], [2.141, 5.736, 3.306], [9.332, 7.831, 5.982], [0.728, 6.112, 5.565], [8.254, 4.213, 8.984], [1.449, 0.062, 0.025], [1.787, 8.498, 1.374], [9.977, 0.024, 8.455], [3.108, 1.555, 8.559], [10.032, 5.695, 8.048], [5.427, 9.392, 5.913], [6.707, 7.526, 8.443], [4.218, 9.232, 3.921], [4.329, 1.077, 5.2], [6.903, 10.099, 9.004], [4.55, 8.228, 8.008], [8.961, 2.462, 3.699], [2.501, 3.453, 3.966], [5.537, 1.913, 7.758], [6.281, 5.798, 1.876], [3.797, 4.419, 7.107], [5.446, 2.762, 2.762], [5.264, 3.819, 5.49], [1.53, 3.631, 7.139]]}}, "structure_relaxed_by_dft": {"cubic_cell_side_angstrom": 10.913, "positions_angstrom": {"C": [[5.375, 10.113, 2.574], [10.255, 1.405, 4.55], [9.998, 6.544, 4.715], [1.732, 2.834, 8.823], [1.705, 6.051, 8.446], [4.324, 2.795, 4.267], [0.089, 4.234, 10.487], [1.989, 4.082, 2.23], [5.626, 10.295, 10.519], [6.652, 2.873, 6.403], [7.175, 1.865, 3.002], [3.308, 0.028, 3.978], [9.777, 5.032, 9.849], [0.759, 5.353, 7.329], [0.081, 0.481, 3.476], [0.071, 8.508, 2.353], [8.281, 9.911, 2.946], [9.694, 2.571, 1.91], [6.052, 0.176, 5.274], [5.188, 7.269, 1.354], [3.996, 1.354, 6.97], [10.056, 9.464, 5.465], [7.04, 0.856, 8.164], [3.591, 8.057, 9.709], [8.069, 9.333, 1.71], [3.455, 4.883, 10.626], [9.912, 5.543, 2.031], [4.437, 1.899, 1.424], [2.445, 10.837, 9.317], [2.745, 10.141, 1.028], [4.716, 2.212, 9.429]], "N": [[5.234, 4.359, 1.997], [10.658, 10.495, 0.568], [8.833, 4.629, 7.372], [8.819, 3.926, 4.532], [7.228, 5.909, 3.334], [9.505, 7.697, 10.697], [9.799, 1.585, 9.312], [7.38, 5.654, 0.515], [8.733, 9.852, 9.077], [9.734, 7.401, 7.715], [1.006, 1.685, 0.452], [7.252, 1.802, 10.88]], "Si": [[0.998, 9.481, 6.061], [8.018, 2.114, 1.407], [1.702, 7.735, 9.58], [1.631, 0.258, 4.598], [3.757, 9.801, 10.312], [10.12, 9.733, 3.587], [0.01, 6.792, 3.024], [3.116, 6.581, 7.191], [8.876, 5.423, 3.633], [8.07, 1.962, 9.296], [0.927, 2.338, 5.287], [2.307, 7.702, 5.34], [8.919, 8.136, 9.104], [1.843, 4.609, 9.708], [3.642, 7.444, 2.54], [7.321, 1.057, 6.311], [9.55, 0.312, 6.045], [6.447, 5.796, 4.95], [0.303, 2.464, 9.934], [4.407, 6.632, 10.651], [6.502, 5.547, 9.842], [3.656, 3.821, 1.248], [1.156, 9.782, 8.397], [10.774, 1.027, 1.645], [6.979, 7.724, 6.116], [6.734, 0.014, 3.525], [9.094, 6.05, 0.367], [0.091, 4.075, 1.471], [7.878, 4.231, 6.01], [4.669, 4.066, 9.389], [5.489, 1.315, 10.847], [6.123, 9.18, 1.189], [3.842, 0.239, 2.188], [9.786, 8.983, 0.939], [2.14, 5.76, 3.331], [9.306, 7.837, 5.976], [0.721, 6.112, 5.551], [8.25, 4.232, 8.969], [1.46, 0.071, 0.025], [1.822, 8.505, 1.391], [9.979, 0.03, 8.477], [3.112, 1.536, 8.569], [10.041, 5.689, 8.032], [5.409, 9.397, 5.93], [6.706, 7.698, 8.439], [4.234, 9.236, 3.914], [4.33, 1.091, 5.2], [6.921, 10.089, 8.96], [4.507, 8.166, 7.991], [8.955, 2.455, 3.7], [2.484, 3.461, 3.959], [5.538, 1.908, 7.779], [6.278, 5.791, 1.875], [3.81, 4.42, 7.126], [5.44, 2.764, 2.758], [5.269, 3.833, 5.495], [1.542, 3.612, 7.156]]}}, "run_times": ["melt and quenches on learned NEPs in LAMMPS, and an anneal on PET-MAD-S 1.6, 6 runs (100 atoms): 3,554 to 6,326 s each on 4 vCPUs (AMD EPYC).", "r²SCAN+rVV10 relaxation in VASP, 6 runs (100 atoms): 201 to 1,273 s each on 16 vCPUs (AMD EPYC, Intel Xeon).", "r²SCAN response to a field in VASP, with no result: 95 s on 16 vCPUs (AMD EPYC).", "r²SCAN+rVV10 elastic constants in VASP, 6 runs (100 atoms): 539 to 1,084 s each on 16 vCPUs (AMD EPYC, Intel Xeon).", "HSE06 levels in VASP, 4 runs (100 atoms): 55 to 92 s each on 16 vCPUs (AMD EPYC, Intel Xeon).", "r²SCAN optical spectrum in VASP, 4 runs (100 atoms): 323 to 601 s each on 16 vCPUs (AMD EPYC).", "r²SCAN response to a field in VASP, 3 runs (100 atoms): 1,208 to 1,688 s each on 16 vCPUs (AMD EPYC).", "r²SCAN+rVV10 force constants in VASP, 3 runs (100 atoms): 377 to 664 s each on 16 vCPUs (AMD EPYC, Intel Xeon)."]}